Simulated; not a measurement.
{"formula": "CdCON2H4Cl2", "space_group": "P-1", "property": "orbital make-up of the electronic states", "method": {"name": "r²SCAN+rVV10, with Löwdin's projections of the states", "program": "our DFT code", "known_error": "In our tests on 61 crystals, our DFT code and VASP agreed within 0.05 eV on a centre and 1 point on a share nine times in ten, but another choice of orbitals often changes a share by 10 to 60% of itself, and typically moves a centre by 0.1 eV, or by 0.3 for an early metal's d and 0.7 for a metal's p."}, "notes": ["Our DFT code projects the states on free atoms' orbitals, made orthogonal by Löwdin's method, and our own script averages over energy, so counts and shares are approximate.", "A shell's centre is the mean energy of the middle 80% of its filled states, over all its element's atoms, and its marks are the means around their 10% and 90% points. Its count includes its share of the bonds, so a formally empty shell has one too.", "What a shell has below the lowest energy that is counted, as in the 2s bands of N, O and F, is left out, so its count can be short.", "In our tests against measurement (in arXiv:1505.05245 and arXiv:2007.11150), r²SCAN put the d states of Zn and Cd 1.6 to 3.2 eV too high.", "Energies are from the valence-band top, and states are counted down to −12 eV, or −17 for Cd 4d. A shell may have gaps between its marks, so its centre is a mean and needn't be a level. Weight in a distant band can pull a mark far out, and the centre too.", "The shares of the highest filled and the lowest empty state are means over any states that are degenerate with them. Those within 0.3 eV can differ, since a flatter band nearby can outweigh that state.", "The remaining notes are on the crystal's structure and ground state.", "The gap in r²SCAN+rVV10 is typically 20 to 30% too narrow, by our tests."], "caution": "Some of these results are doubtful; see the notes after them.", "values": {"filled_shells": {"Cd 4d": {"electrons_per_atom": 10.0, "centre_eV": -6.67, "lower_mark_eV": -7.0, "upper_mark_eV": -5.8}, "C 2p": {"electrons_per_atom": 1.6, "centre_eV": -5.72, "lower_mark_eV": -8.0, "upper_mark_eV": -4.3}, "O 2p": {"electrons_per_atom": 4.8, "centre_eV": -2.67, "lower_mark_eV": -7.1, "upper_mark_eV": -0.6}, "N 2p": {"electrons_per_atom": 4.2, "centre_eV": -4.56, "lower_mark_eV": -8.9, "upper_mark_eV": -0.1}, "H 1s": {"electrons_per_atom": 0.5, "centre_eV": -7.05, "lower_mark_eV": -9.7, "upper_mark_eV": -4.9}, "Cl 3p": {"electrons_per_atom": 5.7, "centre_eV": -1.74, "lower_mark_eV": -3.6, "upper_mark_eV": -0.7}}, "shares_within_0.3_eV_of_the_valence_band_top_percent": {"N 2p": 87, "O 2p": 6, "Cl 3p": 5, "the rest": 1}, "shares_within_0.3_eV_of_the_conduction_band_bottom_percent": {"Cl 3p": 13, "H 1s": 7, "O 2p": 2, "N 2p": 1, "C 2p": 1, "the rest": 76}, "shares_of_the_highest_filled_state_percent": {"N 2p": 88, "Cl 3p": 8, "O 2p": 2, "the rest": 1}, "shares_of_the_lowest_empty_state_percent": {"Cl 3p": 11, "H 1s": 9, "O 2p": 2, "N 2p": 1, "the rest": 77}}, "structure": {"cell": {"a": 3.739, "b": 8.072, "c": 9.648, "alpha": 76.63, "beta": 85.81, "gamma": 83.45}, "sites": [["Cd", "2i", 0.2633, 0.3823, 0.1828], ["C", "2i", 0.3221, 0.9713, 0.3135], ["O", "2i", 0.2145, 0.1228, 0.3245], ["N", "2i", 0.2288, 0.8386, 0.4151], ["N", "2i", 0.4802, 0.0613, 0.8011], ["H", "2i", 0.0828, 0.8579, 0.5041], ["H", "2i", 0.3343, 0.7182, 0.4134], ["H", "2i", 0.3727, 0.182, 0.801], ["H", "2i", 0.3698, 0.964, 0.8697], ["Cl", "2i", 0.19, 0.695, 0.9894], ["Cl", "2i", 0.2933, 0.5015, 0.6816]], "relaxed_in": "r²SCAN+rVV10", "starting_structure": "a measured one from the Crystallography Open Database"}, "ground_state": {"method": "r²SCAN+rVV10", "program": "our DFT code", "energy_above_hull_meV_per_atom": 11, "magnetic_order": "none"}, "notes_on_the_results": {"notes": ["The rest of the states lies in shells that aren't named, such as most elements' outer s, or in no orbital, as between the atoms. At the conduction-band bottom it is so large that the named shells are a poor description. Most metals' empty p shells aren't projected on, so their neighbours' counts and shares take in part of that weight."]}, "run_times": {"this_property": ["Our DFT code, r²SCAN+rVV10 single point with density of states (22 atoms, 84 k-points, 630-point k-mesh for the density of states): 40 s on 16 vCPUs (AMD EPYC)."]}}